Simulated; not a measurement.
{"formula": "ZrCo3", "space_group": "R-3m", "property": "orbital make-up of the electronic states", "method": {"name": "r²SCAN, with Löwdin's projections of the states", "program": "our DFT code", "known_error": "In our tests on 61 crystals, our DFT code and VASP agreed within 0.05 eV on a centre and 1 point on a share nine times in ten, but another choice of orbitals often changes a share by 10 to 60% of itself, and typically moves a centre by 0.1 eV, or by 0.3 for an early metal's d and 0.7 for a metal's p."}, "notes": ["Our DFT code projects the states on free atoms' orbitals, made orthogonal by Löwdin's method, and our own script averages over energy, so counts and shares are approximate.", "A shell's centre is the mean energy of the middle 80% of its filled states, over all its element's atoms, and its marks are the means around their 10% and 90% points. Its count includes its share of the bonds, so a formally empty shell has one too.", "Energies are from the Fermi level, and states are counted down to −12 eV, or −17 for Zr 4d. A shell may have gaps between its marks, so its centre is a mean and needn't be a level. Weight in a distant band can pull a mark far out, and the centre too.", "Densities of states are of both spins, and are converged to about 5%, except beside narrow peaks and in dips. Those at the Fermi level are averaged over about 0.1 eV, so beside a steep edge they take in its tail.", "The rest of the states lies in shells that aren't named, such as most elements' outer s, or in no orbital, as between the atoms. Most metals' empty p shells aren't projected on, so their neighbours' counts and shares take in part of that weight.", "The remaining notes are on the crystal's structure and ground state.", "r²SCAN puts the magnetic metals Cr, Fe and Co too low in energy beside many of their compounds, so one that has been made can seem unstable, most of all where that element is among its competing phases.", "r²SCAN can give a metal moments that are too large, or that the real one lacks, and can choose the wrong order."], "structure": {"cell": {"a": 4.833, "c": 23.769}, "sites": [["Zr", "3a", 0, 0, 0], ["Zr", "6c", 0, 0, 0.1401], ["Co", "3b", 0, 0, 0.5], ["Co", "6c", 0, 0, 0.3308], ["Co", "18h", 0.1682, 0.8318, 0.2502]], "relaxed_in": "r²SCAN", "starting_structure": "a calculated one from the Alexandria database"}, "values": {"filled_shells": {"Zr 4d": {"electrons_per_atom": 3.2, "centre_eV": -2.67, "lower_mark_eV": -4.9, "upper_mark_eV": -0.6}, "Co 3d": {"electrons_per_atom": 7.8, "centre_eV": -2.64, "lower_mark_eV": -4.4, "upper_mark_eV": -0.8}}, "states_at_the_fermi_level_per_eV_per_atom": 1.05, "mean_states_per_eV_per_atom_in_ranges_from_the_fermi_level": {"−1.5 to 0 eV": 0.94, "−0.3 to 0 eV": 1.13, "0 to 0.3 eV": 1.02, "0 to 1.5 eV": 1.14}, "shares_at_the_fermi_level_percent": {"Co 3d": 73, "Zr 4d": 17, "the rest": 10}, "states_at_the_fermi_level_per_eV_per_atom_of_its_element": {"Zr 4d": 0.7, "Co 3d": 1.02}}, "ground_state": {"method": "r²SCAN", "program": "our DFT code", "energy_above_hull_meV_per_atom": 49, "magnetic_order": "ferromagnetic"}, "notes_on_the_results": {"notes": ["Within 1.5 eV of the Fermi level the density of states, per eV and atom and averaged over about 0.1 eV, is highest (1.39) at the lower end of that range. Within 1.5 eV of the Fermi level it is lowest (0.70) at −0.50 eV."]}, "run_times": {"this_property": ["Our DFT code, r²SCAN single point with density of states (12 atoms, 9×9×9 k-mesh, 16×16×16 k-mesh for the density of states, spin-polarised): 99 s on 16 vCPUs (AMD EPYC)."]}}